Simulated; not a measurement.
{"formula": "La3CTe", "space_group": "Pnma", "property": "magnetic ground state among collinear orders", "method": {"name": "r²SCAN+rVV10", "program": "dft", "known_error": "On metals with no moment on V to Ni or in an f shell in our tests, it told rightly whether a magnet has a net moment or is an antiferromagnet in 4 of 7, gave moments to 7 of 18 that have no magnetic order, and made weak magnets' moments several times too large. Its competing phases and elements may have used any of our builds. Put on one zero, their energies agreed within 0.13 meV per atom in nine of ten, but about one magnetic run in fifty ended in another state."}, "notes": ["The moments are spins alone, and a site's is that within a sphere whose radius is about 0.4 of its atom's shortest bond.", "A label such as La1 counts that element's sites, in the structure's order.", "The values with spin–orbit coupling rest on a further run, with no atom moved and the spins started along c. All the others leave it out.", "The polarisation is averaged over about 0.1 eV.", "r²SCAN+rVV10 can give a metal moments that are too large, or that the real one lacks, and can choose the wrong order."], "caution": "Some of these results are doubtful; see the notes after them.", "structure": {"cell": {"a": 8.932, "b": 4.102, "c": 15.114}, "sites": [["La", "4c", 0.025, 0.25, 0.1004], ["La", "4c", 0.1803, 0.25, 0.5049], ["La", "4c", 0.2877, 0.25, 0.7977], ["C", "4c", 0.1645, 0.25, 0.9438], ["Te", "4c", 0.4212, 0.25, 0.1738]], "relaxed_in": "r²SCAN+rVV10", "starting_structure": "a calculated one from the Alexandria database"}, "values": {"magnetic_order": "ferromagnetic", "kind_of_order_is_decided_in_this_method": false, "net_moment_μB_per_formula_unit": 1.0, "magnetisation_T": 0.084, "site_moments_μB": {"La1": 0.09, "La2": 0.11}, "spin_polarisation_at_fermi_level_percent": 87, "with_spin_orbit": {"net_spin_moment_μB_per_formula_unit": 0.98}, "without_it_on_the_same_k_points": {"net_spin_moment_μB_per_formula_unit": 0.99}, "list_of_orders": [{"order": "parallel spins", "energy_meV_per_magnetic_atom": 0}, {"order": "no moments", "energy_meV_per_magnetic_atom": 54}]}, "ground_state": {"method": "r²SCAN+rVV10", "program": "dft", "energy_above_hull_meV_per_atom": 0}, "notes_on_the_results": {"notes": ["A rougher run with slight opposed spins ended close enough in energy to parallel spins that those may not be the lowest, so the kind of order isn't decided.", "By their coarse meshes of k-points, the list's energies can be several meV off.", "The pairs that Te bridges at over 140° are La–Te–La at 6.57 Å (143°).", "This is the lowest state found from seven collinear starts. The list's distances and energies, per magnetic atom, are from rougher runs with fewer k-points, on the structure relaxed from parallel spins. With the two compared states relaxed and with the full k-points, the best other state lies 44 meV per magnetic atom higher. Most of the moment lies outside the spheres of the atoms that count as magnetic, so these energies aren't couplings between those atoms' spins. One rougher run, whose opposed spins are slight within the atomic spheres, ended 7.6 meV per magnetic atom above parallel spins, and isn't counted among the other states. So parallel spins may lead by less or not at all. The atoms that count as magnetic here are 2/3 of the La.", "The minority spin has a gap of 0.05 eV, with the Fermi level within 0.05 eV of its upper edge."]}}